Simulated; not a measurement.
{"formula": "Mg5Pt4Ga", "space_group": "P4/mmm", "property": "plasma frequency and Fermi velocity", "method": {"name": "r²SCAN", "program": "The DFT code and BoltzTraP2 26.3.1", "known_error": "In our tests on 28 metals, its plasma frequencies missed the measured ones by 13% in the median and were mostly too high, most of all in the magnets Fe and FeSn, at 1.7 and 2.6 times the measured."}, "notes": ["BoltzTraP2 interpolated the bands from 2079 irreducible k-points. The sums over the Fermi surface are at 300 K, without spin–orbit coupling. The plasma frequency is Drude's, unscreened. All electrons are taken to have one mean free path λ, which isn't calculated. Correlations that make electrons heavier are left out."], "caution": "The crystal's structure or ground state is in some doubt; see the notes after the results.", "structure": {"cell": {"a": 3.19, "c": 15.682}, "sites": [["Mg", "1a", 0, 0, 0], ["Mg", "2g", 0, 0, 0.1948], ["Mg", "2g", 0, 0, 0.3883], ["Pt", "2h", 0.5, 0.5, 0.0973], ["Pt", "2h", 0.5, 0.5, 0.2945], ["Ga", "1d", 0.5, 0.5, 0.5]], "relaxed_in": "r²SCAN", "starting_structure": "a calculated one from the Alexandria database"}, "values": {"plasma_frequency_eV": 6.39, "rms_fermi_velocity_1e5_m_per_s": 8.84, "resistivity_times_mean_free_path_1e-16_ohm_m2": 11.3, "lowest_plasma_frequency_eV": 6.21, "highest_plasma_frequency_eV": 6.47, "resistivity_times_mean_free_path_along_best_axis_1e-16_ohm_m2": 10.4, "resistivity_times_mean_free_path_along_worst_axis_1e-16_ohm_m2": 13.6}, "ground_state": {"method": "r²SCAN", "program": "dft", "energy_above_hull_meV_per_atom": 85, "magnetic_order": "none"}, "notes_on_the_results": {"notes": ["The plasma frequency is 6.47 eV in the ab plane and 6.21 along c, with a root mean square of 6.39. On their own k-mesh, these sums have 0.32 states per eV and atom at the Fermi level.", "The resistivity times λ is 10.4 × 10⁻¹⁶ Ω m² in the ab plane and 13.6 along c, with a harmonic mean of 11.3.", "The remaining notes are on the crystal's structure and ground state.", "Started from a learned potential's guess instead, DFT relaxes the crystal into another form, with space group P4/mmm and 16.06 Å³ per atom, which is 21 meV per atom lower, and which the energy above the hull doesn't count."]}, "run_times": {"this_property": ["r²SCAN single point with band energies (10 atoms, 288 k-points, bands at 63 k-points): 18 s on 4 vCPUs (AMD EPYC).", "r²SCAN single point with band energies, 9 runs (10 atoms, 288 k-points): from 9 s (bands at 144 k-points) to 25 s (bands at 1,039 k-points) on 16 vCPUs, summing to 2.6 min.", "BoltzTraP2, band interpolation and Boltzmann transport, 5 runs (10 atoms, 7 bands): from 12 s (63 irreducible k-points) to 35 s (2,079 irreducible k-points) on 4 vCPUs (AMD EPYC), summing to 87 s.", "Together these used 49 vCPU-minutes."]}}